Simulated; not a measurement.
{"formula": "ScZrTi2N4", "space_group": "P2/m", "property": "Bader charges", "method": {"name": "r²SCAN, with Bader's analysis of the density", "program": "our DFT code", "known_error": "In our tests on over 100 crystals, our DFT code's and VASP's mean charges of an element differed by 0.01 e in the median, and by about 0.3 e at most, in perchlorates, where our DFT code's match a calculation with all the electrons."}, "notes": ["A Bader charge is not an oxidation state: in a salt it's usually smaller, and in an alloy it also counts how the atoms share the space.", "Our own script averages the atoms' charges, and gives any maximum of the density on a bond between two like atoms of a non-metal or metalloid to those atoms.", "Electrons between the atoms, as in an electride, count as an atom's unless the density has a maximum there."], "structure": {"cell": {"a": 5.366, "b": 3.103, "c": 5.374, "beta": 109.4}, "sites": [["Sc", "1a", 0, 0, 0], ["Zr", "1f", 0, 0.5, 0.5], ["Ti", "1e", 0.5, 0.5, 0], ["Ti", "1g", 0.5, 0, 0.5], ["N", "2m", 0.2643, 0, 0.757], ["N", "2n", 0.2632, 0.5, 0.2528]], "relaxed_in": "r²SCAN", "starting_structure": "a calculated one from the Alexandria database"}, "values": {"mean_charges_e": {"Sc": 1.77, "Zr": 2.05, "Ti": 1.85, "N": -1.88}, "mean_basin_volumes_Å3": {"Sc": 8.5, "Zr": 10.8, "Ti": 8.0, "N": 12.2}}, "ground_state": {"method": "r²SCAN", "program": "our DFT code", "energy_above_hull_meV_per_atom": 42, "magnetic_order": "none"}, "run_times": {"this_property": ["Our DFT code, r²SCAN single point with Bader charges (8 atoms, 1,008 k-points): 11 s on 16 vCPUs (AMD EPYC)."]}}